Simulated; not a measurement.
{"formula": "YFeRhGe2", "space_group": "I-4m2", "property": "magnetic moments under pressure", "method": {"name": "r²SCAN, from cells of slightly less and more volume with the shape and atoms relaxed, at 0 K", "program": "dft", "known_error": "In our tests of r²SCAN on three strongly magnetic metals, the net moment's fall with pressure was within 12% of the measured one in two of them, but three times too small in YFe₂, and in 29 crystals whose d ln m/d ln V was 1 or more, another meta-GGA found no magnetic order in half, and typically differed by a factor of two in the rest."}, "notes": ["The remaining notes are on the crystal's structure and ground state.", "r²SCAN puts the magnetic metals Cr, Fe and Co too low in energy beside many of their compounds, so one that has been made can seem unstable, most of all where that element is among its competing phases.", "r²SCAN can give a metal moments that are too large, or that the real one lacks, and can choose the wrong order."], "caution": "The crystal's structure or ground state is in some doubt; see the notes after the results.", "values": {"log_moment_slope_with_log_volume": 0.7, "hydrostatic_bulk_modulus_GPa": 126}, "structure": {"cell": {"a": 4.051, "c": 10.496}, "sites": [["Y", "2a", 0, 0, 0], ["Fe", "2c", 0, 0.5, 0.25], ["Rh", "2d", 0, 0.5, 0.75], ["Ge", "4e", 0, 0, 0.3807]], "relaxed_in": "r²SCAN", "starting_structure": "a calculated one from the Open Quantum Materials Database"}, "ground_state": {"method": "r²SCAN", "program": "dft", "energy_above_hull_meV_per_atom": 48, "magnetic_order": "antiferromagnetic"}, "notes_on_the_results": {"notes": ["With 2% less and more volume (steps of 0.02 in ln V), and the shape and atoms relaxed, in the same magnetic order, the pressure changes by +2.63 and −2.41 GPa, which is a bulk modulus of 126 GPa. Each 1% of volume changes a by 0.36% and c by 0.29%.", "The integral of the spin density's size, which is 0.70 μB per atom, changes by −1.48% when squeezed and by +1.34% when stretched, so d ln m/d ln V is 0.70.", "The remaining notes are on the crystal's structure and ground state.", "In its magnetic order, a distortion strains the crystal by up to 1.0%, which is averaged out in the structure that is given."]}, "run_times": {"this_property": ["r²SCAN relaxation in a fixed cell, 8 runs (10 atoms, 560 k-points, spin-polarised): from 32 s (1 step) to 92 s (3 steps) on 16 vCPUs, summing to 6.6 min."]}}